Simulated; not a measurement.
{"formula": "FrLiSnF6", "space_group": "P312", "property": "band gap", "method": {"name": "HSE06, without phonons or spin–orbit coupling, but for the values that name the coupling", "program": "dft"}, "notes": ["HSE06's band edges were sought on its k-mesh, at points where the ground state's bands lie at or near their edges, and where its own levels pointed to a narrower gap. So a place that symmetry doesn't fix is usually taken from those bands, and is only rough.", "The change that spin–orbit coupling makes to the gap is from HSE06 made self-consistent with it.", "Coordinates of k are in the reciprocal axes of the conventional cell.", "The remaining notes are on the crystal's structure and ground state.", "Nearly all the compounds of Fr from which the hull is built are copies of like elements' compounds, so a missing competing phase is likelier than usual."], "values": {"band_gap_eV": 7.39, "gap_type": "indirect", "valence_top_at": "near k = (0.34, 0.32, 0.33)", "conduction_bottom_at": "Γ", "least_direct_gap_eV": 7.47, "least_direct_gap_at": "Γ", "band_gap_with_spin_orbit_eV": 6.95, "least_direct_gap_with_spin_orbit_eV": 7.0}, "structure": {"cell": {"a": 5.381, "c": 6.751}, "sites": [["Fr", "1a", 0, 0, 0], ["Li", "1d", "1/3", "2/3", 0.5], ["Sn", "1f", "2/3", "1/3", 0.5], ["F", "6l", 0.3888, 0.0107, 0.6661]], "relaxed_in": "r²SCAN", "starting_structure": "a guess, made by putting other elements into another crystal's structure, with its cell estimated from like compounds, by learned potentials and a fit to DFT's volumes"}, "ground_state": {"method": "r²SCAN", "program": "dft", "energy_above_hull_meV_per_atom": 30, "band_gap_eV": 6.18, "band_gap_with_spin_orbit_eV": 5.89, "magnetic_order": "none"}, "notes_on_the_results": {"on_the_method": {"known_error": "In our tests on 19 halides to which it gave over 6 eV, HSE06 was 2 eV narrower than the measured gap on average."}}, "run_times": {"this_property": ["HSE06 single point with band energies, 2 runs (9 atoms): 9 s (3×3×3 k-mesh, bands at 1 k-point) and 23 s (48 k-points, bands at 4 k-points) on 16 vCPUs (Intel Xeon).", "HSE06+SOC single point with band energies (9 atoms, 3×3×3 k-mesh, bands at 1 k-point): 2.1 min on 32 vCPUs (Intel Xeon).", "Together these used 77 vCPU-minutes."]}}